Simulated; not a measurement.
{"formula": "CuCo2F6", "space_group": "P4_2/mnm", "property": "relaxed structure and formation energy", "method": {"name": "r²SCAN+U (U = 2.3 eV on Co)", "program": "dft", "known_error": "On oxides and halides with a U in our tests, it missed measured formation enthalpies by 0.03 eV per atom and volumes by 1% on average. Its competing phases and elements may have used any of our builds. Put on one zero, their energies agreed within 0.13 meV per atom in nine of ten, but about one magnetic run in fifty ended in another state."}, "notes": ["A learned potential took the relaxation's first steps, and DFT finished it. No distortion of lower symmetry was looked for, except any that an order of spins or orbitals brings, so the crystal may be unstable against one.", "The hull is built from a list of measured and predicted phases of these elements, in the same method. Most of those were relaxed by a learned potential and then loosely by DFT, which in a few left the potential's cell as it was.", "The energies of the metals with a U, and of O₂, F₂ and Cl₂, each have a shift that is fitted to measured formation enthalpies.", "In our tests on fluorides of Cr and Co, the method favoured the metal's higher valence by about 0.2 eV per metal atom, which bears on the energy above the hull.", "A label such as F1 counts that element's sites, in the structure's order.", "The formation energy is relative to fcc Cu, Co's fitted energy and F₂'s fitted energy.", "Our list of phases has no other structure of this formula, so none was compared.", "r²SCAN+U can choose the wrong magnetic order, or give one to a crystal that really has none."], "caution": "Some of these results are doubtful; see the notes after them.", "structure": {"cell": {"a": 4.616, "c": 9.682}, "sites": [["Cu", "2a", 0, 0, 0], ["Co", "4e", 0, 0, 0.3332], ["F", "4f", 0.2948, 0.2948, 0], ["F", "8j", 0.3031, 0.3031, 0.3315]], "relaxed_in": "r²SCAN+U (U = 2.3 eV on Co)", "before_relaxation": {"source": "a calculated one from the Alexandria database", "space_group": "P4_2/mnm", "cell": {"a": 4.703, "c": 9.691}, "sites": [["Cu", "2a", 0, 0, 0], ["Co", "4e", 0, 0, 0.3333], ["F", "4f", 0.3021, 0.3021, 0], ["F", "8j", 0.3022, 0.3022, 0.3312]]}}, "values": {"formation_energy_eV_per_atom": -2.176, "energy_above_hull_meV_per_atom": 15, "band_gap_eV": 0.92, "gap_is_direct": false, "least_direct_gap_eV": 0.99, "density_g_per_cm3": 4.76, "volume_Å3_per_atom": 11.46, "magnetic_order": "antiferromagnetic", "kind_of_order_is_decided_in_this_method": true, "net_moment_μB_per_formula_unit": 0.0, "dimensions_of_bonding": 3, "is_polar": false, "nearest_neighbours_Å": {"Cu–F": 1.92, "Co–F": 1.98}, "neighbours": {"Cu": "6 F (2 at 1.92 and 4 at 2.08 Å) [CuF₆ octahedron, angles 76 to 104°]", "Co": "6 F (2 at 1.98, 2 at 2.05 and 2 at 2.10 Å) [CoF₆ octahedron, angles 78 to 101°]", "F1": "1 Cu at 1.92 Å and 2 Co at 2.10 Å", "F2": "2 Co at 1.98 and 2.05 Å and 1 Cu at 2.08 Å"}, "shortest_distances_of_other_pairs_Å": {"Cu–Co": 3.23, "Co–Co": 3.23}, "lowest_mixture_of_other_formulas": [{"formula": "CoF2", "space_group": "P4_2/mnm", "share_of_atoms": 0.667, "formation_energy_eV_per_atom": -2.363, "structure_is_from": "the Materials Project"}, {"formula": "CuF2", "space_group": "P2_1/c", "share_of_atoms": 0.333, "formation_energy_eV_per_atom": -1.847, "structure_is_from": "the Materials Project"}], "energy_above_that_mixture_meV_per_atom": 15}, "notes_on_the_results": {"notes": ["In a separate calculation of its elastic constants at 0 K, a strain lowered the structure's energy, so it came out mechanically unstable. These values are for it undistorted.", "Through its 6 F, Cu shares edges with 2 Co, and corners with 8 Co. Through its 6 F, Co shares edges with 1 Cu and 1 Co, and corners with 4 Cu and 4 Co (Co–F–Co 129°).", "The relaxed crystal is itself among the listed phases, one from Alexandria.", "Occupations of the d shells' natural orbitals, out of 1 for each spin, with U = 2.3 eV on Co: Co, majority 1.00 × 3, 0.99 × 2 and minority 1.00, 0.99, 0.10, 0.08, 0.03.", "The electrons with a U may settle in several states, and this is the lowest that a search found in this cell.", "The band gap is indirect, from X to M. The least direct gap lies at a point near k = (0.38, 0.38, 0). Here k is in the reciprocal axes of the conventional cell.", "The crystal has moments on Cu, which has no U, and in our tests on such compounds the gap in r²SCAN+U was typically a third of HSE06's."]}, "run_times": {"relaxation_and_ground_state": ["The learned potential PET-OMat, first guess at the structure, which DFT may not use (18 atoms): 11 s on 4 vCPUs (AMD EPYC).", "r²SCAN+U single point, 18 runs (18 atoms): from 13 s (100 k-points, light settings) to 43 s (100 k-points, spin-polarised, light settings) on 4 vCPUs (AMD EPYC), summing to 7.3 min.", "r²SCAN+U single point, 13 runs (spin-polarised): from 12 s (36 atoms, 75 k-points, light settings) to 37 s (36 atoms, 64 k-points, light settings) on 16 vCPUs (AMD EPYC), summing to 4.7 min.", "r²SCAN+U search for the lowest filling of the orbitals, 2 runs (18 atoms, 16 k-points, spin-polarised, light settings): 12 s to 1.9 min each on 4 vCPUs (AMD EPYC).", "r²SCAN+U relaxation, 2 runs (18 atoms, spin-polarised): 13 s (100 k-points, 6 steps) and 23 s (192 k-points, 5 steps) on 16 vCPUs (AMD EPYC).", "r²SCAN+U single point with band energies, 2 runs (18 atoms, 192 k-points, spin-polarised): 14 s (bands at 25 k-points) and 21 s (bands at 103 k-points) on 16 vCPUs (AMD EPYC).", "Together these used 2.2 vCPU-hours."]}}